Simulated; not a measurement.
{"formula": "LaInWO6", "space_group": "P-31c", "property": "elastic stiffness", "method": {"name": "r²SCAN, from the stresses under strains of about 1% with the atoms relaxed, at 0 K", "program": "dft", "known_error": "In our tests of r²SCAN on semiconductors and insulators without moments, the bulk modulus was typically 6% from the measured one (167 crystals), and the shear modulus 4%, mostly too high (57)."}, "notes": ["The constants are the independent ones, in Voigt's notation, with x along a and y in the plane of a and b.", "The first three moduli are a polycrystal's, as Hill's means of Reuss's and Voigt's bounds, and they give the sound speeds and the Debye temperature. The hydrostatic bulk modulus is a single crystal's, in the limit of zero pressure. The minimum conductivity is Cahill's estimate of what vibrations alone would carry in the same solid fully disordered, at high temperature, and isn't the crystal's.", "An elastically stable crystal can still have unstable vibrations.", "The values leave out spin–orbit coupling.", "The remaining notes are on the crystal's structure and ground state.", "In a wide-gap oxide of Ti, V, Nb, Ta, Mo or W, the gap in r²SCAN is typically 0 to 15% below the measured edge of absorption, by our tests."], "structure": {"cell": {"a": 5.408, "c": 10.158}, "sites": [["La", "2b", 0, 0, 0], ["In", "2c", "1/3", "2/3", 0.25], ["W", "2d", "2/3", "1/3", 0.25], ["O", "12i", 0.0318, 0.3835, 0.6419]], "relaxed_in": "r²SCAN", "starting_structure": "a calculated one from the Alexandria database"}, "values": {"bulk_modulus_GPa": 133, "shear_modulus_GPa": 48.0, "young_modulus_GPa": 129, "poisson_ratio": 0.34, "elastically_stable": true, "elastic_constants_GPa": {"C11": 244, "C12": 135, "C13": 94.6, "C33": 140, "C44": 50.5, "C15": 18.5}, "density_g_per_cm3": 6.89, "hydrostatic_bulk_modulus_GPa": 125, "bulk_modulus_bounds_GPa": [125, 142], "shear_modulus_bounds_GPa": [44.8, 51.3], "universal_anisotropy_index": 0.85, "bulk_over_shear_modulus": 2.78, "young_moduli_along_x_y_z_GPa": [138, 138, 92.6], "linear_compressibilities_along_x_y_z_per_TPa": [1.29, 1.29, 5.4], "longitudinal_sound_speed_km_per_s": 5.36, "transverse_sound_speed_km_per_s": 2.64, "mean_sound_speed_km_per_s": 2.97, "debye_temperature_K": 364, "minimum_lattice_thermal_conductivity_W_per_m_K": 1.0}, "ground_state": {"method": "r²SCAN", "program": "dft", "energy_above_hull_meV_per_atom": 97, "magnetic_order": "none"}, "run_times": {"this_property": ["r²SCAN relaxation in a fixed cell for the elastic constants, 5 runs (18 atoms, 75 k-points): from 4 s (1 step) to 18 s (6 steps) on 16 vCPUs (AMD EPYC), summing to 70 s."]}}